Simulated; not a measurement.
{"formula": "Ni14CuAl", "space_group": "Amm2", "property": "orbital make-up of the electronic states", "method": {"name": "r²SCAN, with Löwdin's projections of the states", "program": "our DFT code", "known_error": "In our tests on 61 crystals, our DFT code and VASP agreed within 0.05 eV on a centre and 1 point on a share nine times in ten, but another choice of orbitals often changes a share by 10 to 60% of itself, and typically moves a centre by 0.1 eV, or by 0.3 for an early metal's d and 0.7 for a metal's p."}, "notes": ["Our DFT code projects the states on free atoms' orbitals, made orthogonal by Löwdin's method, and our own script averages over energy, so counts and shares are approximate.", "A shell's centre is the mean energy of the middle 80% of its filled states, over all its element's atoms, and its marks are the means around their 10% and 90% points. Its count includes its share of the bonds, so a formally empty shell has one too.", "Energies are from the Fermi level, and states are counted down to −12 eV, or −17 for Al 3p. A shell may have gaps between its marks, so its centre is a mean and needn't be a level. Weight in a distant band can pull a mark far out, and the centre too.", "Densities of states are of both spins, and are converged to about 5%, except beside narrow peaks and in dips. Those at the Fermi level are averaged over about 0.1 eV, so beside a steep edge they take in its tail.", "The rest of the states lies in shells that aren't named, such as most elements' outer s, or in no orbital, as between the atoms. Most metals' empty p shells aren't projected on, so their neighbours' counts and shares take in part of that weight.", "The remaining notes are on the crystal's structure and ground state.", "r²SCAN can give a metal moments that are too large, or that the real one lacks, and can choose the wrong order."], "structure": {"cell": {"a": 8.102, "b": 4.944, "c": 8.55}, "sites": [["Ni", "2a", 0, 0, 0], ["Ni", "2a", 0, 0, 0.5001], ["Ni", "4c", 0.2493, 0, 0.1661], ["Ni", "4c", 0.2491, 0, 0.666], ["Ni", "4d", 0, 0.25, 0.2492], ["Ni", "4e", 0.5, 0.249, 0.5826], ["Ni", "8f", 0.2476, 0.2497, 0.4167], ["Cu", "2b", 0.5, 0, 0.8336], ["Al", "2b", 0.5, 0, 0.3333]], "relaxed_in": "r²SCAN", "starting_structure": "a calculated one from the Alexandria database"}, "values": {"filled_shells": {"Ni 3d": {"electrons_per_atom": 8.8, "centre_eV": -2.24, "lower_mark_eV": -4.2, "upper_mark_eV": -0.7}, "Cu 3d": {"electrons_per_atom": 9.7, "centre_eV": -3.33, "lower_mark_eV": -4.7, "upper_mark_eV": -1.5}, "Al 3p": {"electrons_per_atom": 2.6, "centre_eV": -4.49, "lower_mark_eV": -7.1, "upper_mark_eV": -1.4}}, "states_at_the_fermi_level_per_eV_per_atom": 1.06, "mean_states_per_eV_per_atom_in_ranges_from_the_fermi_level": {"−1.5 to 0 eV": 1.79, "−0.3 to 0 eV": 1.1, "0 to 0.3 eV": 1.06, "0 to 1.5 eV": 0.6}, "shares_at_the_fermi_level_percent": {"Ni 3d": 89, "Al 3p": 1, "Cu 3d": 1, "the rest": 8}, "states_at_the_fermi_level_per_eV_per_atom_of_its_element": {"Ni 3d": 1.08, "Cu 3d": 0.18, "Al 3p": 0.22}}, "ground_state": {"method": "r²SCAN", "program": "our DFT code", "energy_above_hull_meV_per_atom": 44, "magnetic_order": "ferromagnetic"}, "notes_on_the_results": {"notes": ["Within 1.5 eV of the Fermi level the density of states, per eV and atom and averaged over about 0.1 eV, is highest (2.74) at −1.05 eV. Within 1.5 eV of the Fermi level it is lowest (0.29) at the upper end of that range."]}, "run_times": {"this_property": ["Our DFT code, r²SCAN single point with density of states (16 atoms, 320 k-points, 1,800-point k-mesh for the density of states, spin-polarised): 7.2 min on 16 vCPUs (Intel Xeon)."]}}